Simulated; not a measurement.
{"formula": "C16H10Br2F4N2", "space_group": "P-1", "property": "orbital make-up of the electronic states", "method": {"name": "r²SCAN+rVV10, with Löwdin's projections of the states", "program": "our DFT code", "known_error": "In our tests on 61 crystals, our DFT code and VASP agreed within 0.05 eV on a centre and 1 point on a share nine times in ten, but another choice of orbitals often changes a share by 10 to 60% of itself, and typically moves a centre by 0.1 eV, or by 0.3 for an early metal's d and 0.7 for a metal's p."}, "notes": ["Our DFT code projects the states on free atoms' orbitals, made orthogonal by Löwdin's method, and our own script averages over energy, so counts and shares are approximate.", "A shell's centre is the mean energy of the middle 80% of its filled states, over all its element's atoms, and its marks are the means around their 10% and 90% points. Its count includes its share of the bonds, so a formally empty shell has one too.", "Energies are from the valence-band top, and states are counted down to −12 eV. A shell may have gaps between its marks, so its centre is a mean and needn't be a level. Weight in a distant band can pull a mark far out, and the centre too.", "The shares of the highest filled and the lowest empty state are means over any states that are degenerate with them. Those within 0.3 eV can differ, since a flatter band nearby can outweigh that state.", "The rest of the states lies in shells that aren't named, such as most elements' outer s, or in no orbital, as between the atoms.", "These states are calculated without spin–orbit coupling, which would split Br 4p.", "The remaining notes are on the crystal's structure and ground state.", "In a crystal of molecules, the gap in r²SCAN+rVV10 was typically 35 to 45% narrower than by G₀W₀ in our tests."], "caution": "Some of these results are doubtful; see the notes after them.", "structure": {"cell": {"a": 6.856, "b": 10.642, "c": 11.742, "alpha": 104.42, "beta": 103.59, "gamma": 101.66}, "sites": [["C", "2i", 0.098, 0.133, 0.329], ["C", "2i", 0.1141, 0.0678, 0.2147], ["C", "2i", 0.1512, 0.0815, 0.4263], ["C", "2i", 0.185, 0.9529, 0.1982], ["C", "2i", 0.2249, 0.9677, 0.4103], ["C", "2i", 0.2437, 0.9029, 0.2962], ["C", "2i", 0.2964, 0.4935, 0.6808], ["C", "2i", 0.3071, 0.5852, 0.6151], ["C", "2i", 0.3264, 0.7804, 0.2825], ["C", "2i", 0.329, 0.6913, 0.0693], ["C", "2i", 0.3414, 0.5363, 0.8075], ["C", "2i", 0.3624, 0.7216, 0.6799], ["C", "2i", 0.3602, 0.1871, 0.9216], ["C", "2i", 0.4001, 0.6727, 0.8719], ["C", "2i", 0.378, 0.1577, 0.8062], ["C", "2i", 0.4068, 0.7649, 0.8068], ["H", "2i", 0.0479, 0.2245, 0.342], ["H", "2i", 0.0746, 0.1096, 0.1397], ["H", "2i", 0.1367, 0.1308, 0.5151], ["H", "2i", 0.1974, 0.9038, 0.1083], ["H", "2i", 0.1718, 0.6247, 0.0327], ["H", "2i", 0.2028, 0.6863, 0.257], ["H", "2i", 0.2343, 0.155, 0.957], ["H", "2i", 0.2697, 0.9292, 0.4869], ["H", "2i", 0.2709, 0.089, 0.7202], ["H", "2i", 0.4392, 0.788, 0.3686], ["N", "2i", 0.4282, 0.7652, 0.1858], ["N", "2i", 0.4544, 0.7198, 1.0017], ["Br", "2i", 0.1359, 0.4033, 0.148], ["Br", "2i", 0.2422, 0.5247, 0.4419], ["F", "2i", 0.2431, 0.361, 0.6226], ["F", "2i", 0.33, 0.4462, 0.8681], ["F", "2i", 0.369, 0.8139, 0.6208], ["F", "2i", 0.4519, 0.8963, 0.8671]], "relaxed_in": "r²SCAN+rVV10", "starting_structure": "a measured one from the Crystallography Open Database"}, "values": {"filled_shells": {"C 2p": {"electrons_per_atom": 2.6, "centre_eV": -5.67, "lower_mark_eV": -10.1, "upper_mark_eV": -1.5}, "H 1s": {"electrons_per_atom": 0.7, "centre_eV": -6.63, "lower_mark_eV": -10.4, "upper_mark_eV": -3.6}, "N 2p": {"electrons_per_atom": 2.8, "centre_eV": -6.77, "lower_mark_eV": -10.9, "upper_mark_eV": -3.0}, "Br 4p": {"electrons_per_atom": 5.3, "centre_eV": -1.4, "lower_mark_eV": -4.8, "upper_mark_eV": -0.3}, "F 2p": {"electrons_per_atom": 5.1, "centre_eV": -6.89, "lower_mark_eV": -9.8, "upper_mark_eV": -4.2}}, "shares_within_0.3_eV_of_the_valence_band_top_percent": {"Br 4p": 86, "C 2p": 11, "F 2p": 1, "the rest": 2}, "shares_within_0.3_eV_of_the_conduction_band_bottom_percent": {"C 2p": 77, "N 2p": 11, "Br 4p": 3, "F 2p": 2, "H 1s": 1, "the rest": 6}, "shares_of_the_highest_filled_state_percent": {"Br 4p": 83, "C 2p": 14, "F 2p": 1, "the rest": 1}, "shares_of_the_lowest_empty_state_percent": {"C 2p": 80, "N 2p": 10, "Br 4p": 2, "F 2p": 2, "H 1s": 1, "the rest": 6}}, "ground_state": {"method": "r²SCAN+rVV10", "program": "our DFT code", "energy_above_hull_meV_per_atom": 338, "magnetic_order": "none"}, "notes_on_the_results": {"notes": ["What a shell has below the lowest energy that is counted, as in the 2s bands of N, O and F, is left out, so its count can be short. That limit may run through a band here, so the marks and centres of C 2p, H 1s and N 2p may depend on it."]}, "run_times": {"this_property": ["Our DFT code, r²SCAN+rVV10 single point with density of states (68 atoms, 36 k-points, 270-point k-mesh for the density of states): 6.6 min on 16 vCPUs (Intel Xeon)."]}}